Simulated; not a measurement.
{"material": "amorphous SiO₂/largely crystalline HfO₂ with an oxide layer of 75% Sr and 25% Lu", "family": "dipole layers between amorphous silica and largely crystalline hafnia", "design": {"dopant": "Sr", "codopant": "Lu", "share": 25}, "added_cations_1e14_per_cm2": {"Lu": 1.81, "Sr": 5.44}, "method": "Learned potentials made this structure. NEP89 quenched the two films, and PET-MAD relaxed them, and then, with every mass set to 25 u, melted the middle of the stack at 5000 K, held it at 3200 K for 4.5 ps, cooled it to 1400 K in 9 ps and then to 100 K, and relaxed it. r²SCAN at 500 eV (PAW, Γ point, dipole correction) then relaxed it for up to 12 steps, towards 0.12 eV/Å. Atoms tagged 0 stayed where the potentials put them, and those tagged 2 moved as one body. The undoped stacks' and crystalline oxides' values were calculated beforehand in the DFT code, with the same PAW files. A threshold shift is the vacuum step of a blank, which is the same stack with a layer of HfO₂, less this stack's.", "check_against_measurements": "This method missed its check: for six elements, differences between mean shifts were 0.32 V off, where 0.25 was allowed and predicting no change gives 0.44. That supports a large change's direction, and not its size. The other quantities are unchecked. No measured shift was compared for Lu. Measured with Sr alone, in other stacks: the most negative of five caps of unknown dose (Kirsch et al., Applied Physics Letters, 2008), whose shifts were 0.25 to 0.6 V in size (Sivasubramani et al., VLSI Symposium 2007).", "limits": "There is no silicon channel, gate metal or fixed charge, and the layer was put at the interface by hand. The potentials have no explicit long-range electrostatics. PET-MAD's energies favour large dipoles more than r²SCAN's do, so it probably exaggerates differences between layers. The slab's free faces can set its gap. The melt's height is fixed by an assumed volume for each oxide, which the added thickness mostly repeats.", "note": "This is one small glass. Its step scatters from glass to glass by 0.6 to 1.2 V, depending on the layer, so only the mean of many is a prediction. A state's shares are as the DFT code divides it among the atoms, and another division would give other shares.", "zero_of_the_shifts": "The blank only adds HfO₂ to HfO₂, which should shift nothing, yet its vacuum step lies 0.26 ± 0.05 V from that of the stack with no layer, for an unknown cause. So the zero of these shifts is unsure by about that much, and those from the blank were mostly more negative than the measured ones.", "threshold_shift_of_all_cells_V": {"mean": -1.041, "standard_error": 0.085, "cells": 128, "mean_from_the_stack_with_no_layer": -0.776}, "r2SCAN": {"vacuum_step_hafnia_less_silica_eV": -1.04, "slab_gap_eV": 4.224, "highest_filled_state_shares": {"O": 0.95, "Si": 0.03, "Hf": 0.01, "Sr": 0.01, "Lu": 0.0}, "lowest_empty_state_shares": {"O": 0.41, "Si": 0.0, "Hf": 0.58, "Sr": 0.01, "Lu": 0.0}, "threshold_shift_V": -0.553, "largest_force_left_eV_per_angstrom": 0.117, "dopants": {"Lu": {"effective_coordination_number": 5.89, "oxygen_bond_angstrom": 2.243, "share_of_its_oxygens_on_Si": 0.25, "share_of_its_oxygens_on_Hf": 0.75}, "Sr": {"effective_coordination_number": 5.63, "oxygen_bond_angstrom": 2.599, "share_of_its_oxygens_on_Si": 0.42, "share_of_its_oxygens_on_Hf": 0.65}}, "Si_O_Si_bridges": 45, "oxygens_on_one_Si": 7, "O_O_bonds": 0}, "structure_from_the_learned_potentials": {"cell_angstrom": [10.5, 10.5, 29.0], "elements": "O O O Si O O Si O O Si Si Si O O Si Si O Si O Si O Si Si Si O O Si O Si O O O Si Si O O Si O O Si O O Si O O O O O O O O O O Si O Si Si O O Si O O O O O O O O Si O O O O O O O Hf Hf Hf Hf Hf Hf O Hf O Hf O O O O Hf O Hf O O O Hf O O Hf O O O O O O Hf Hf O O O O Hf Hf O O O O O O O O O O Hf O O O O O Hf Hf Hf Hf O Hf O Hf O O O O O Hf O Sr Lu O O Sr O Sr O O Sr O O Lu Sr Sr O", "tags": "10010000100000111011110111110010001010000100001011110011000110000111010121122221211111121222112222112211111121212121211121222121221122221212122111111111111111111", "positions_angstrom": [[0.265, 9.415, 13.886], [1.394, 6.51, 7.448], [8.62, 4.161, 5.191], [1.257, 6.732, 10.888], [8.257, 10.079, 8.731], [5.277, 7.773, 5.663], [3.845, 8.242, 6.231], [9.301, 0.424, 6.629], [4.772, 8.546, 10.032], [4.896, 7.31, 8.941], [1.675, 0.043, 8.816], [8.517, 4.153, 8.319], [9.757, 8.275, 7.362], [2.667, 0.768, 7.78], [8.248, 9.92, 10.377], [6.755, 2.104, 11.151], [5.368, 1.848, 11.998], [6.628, 7.547, 6.517], [4.57, 5.888, 9.581], [3.382, 9.034, 10.778], [3.941, 2.234, 9.866], [7.396, 7.623, 12.062], [4.367, 3.67, 6.234], [4.518, 7.932, 13.335], [9.593, 9.864, 11.338], [4.394, 4.198, 11.606], [8.351, 4.708, 11.432], [2.4, 7.808, 10.535], [2.022, 5.938, 6.066], [6.277, 7.185, 8.084], [7.457, 8.527, 10.723], [3.202, 4.806, 6.099], [3.911, 0.792, 6.769], [8.727, 9.536, 7.28], [6.458, 2.612, 9.628], [3.847, 7.892, 7.835], [9.406, 9.586, 12.993], [3.892, 2.138, 5.811], [4.679, 3.568, 7.823], [0.535, 7.675, 8.169], [0.061, 2.708, 6.36], [9.6, 4.781, 12.391], [7.195, 4.681, 5.861], [7.486, 8.92, 6.449], [1.434, 8.998, 8.413], [0.747, 5.16, 5.349], [8.339, 10.48, 13.729], [3.81, 9.864, 5.988], [0.188, 6.998, 9.656], [7.481, 0.708, 10.968], [6.155, 7.911, 13.031], [2.784, 2.314, 12.429], [7.202, 4.192, 7.399], [10.064, 4.243, 6.01], [7.354, 6.009, 11.777], [3.821, 5.598, 10.971], [5.148, 2.332, 8.752], [7.341, 6.294, 5.8], [0.371, 0.977, 8.615], [3.976, 2.589, 11.444], [2.562, 10.352, 10.219], [2.702, 7.331, 5.476], [9.688, 4.899, 7.462], [8.979, 2.593, 8.436], [5.714, 4.137, 5.383], [2.213, 5.341, 10.779], [3.761, 1.898, 18.227], [8.468, 4.74, 9.815], [9.943, 1.676, 7.484], [4.184, 6.629, 12.135], [5.21, 1.019, 7.765], [3.759, 9.154, 12.374], [9.929, 0.777, 23.809], [8.006, 5.704, 14.848], [4.047, 3.616, 14.958], [1.18, 3.171, 21.793], [2.932, 4.588, 22.274], [1.18, 1.925, 23.381], [8.185, 7.17, 23.384], [8.113, 6.536, 16.649], [6.432, 4.589, 22.274], [8.28, 4.265, 19.138], [6.31, 7.464, 16.515], [0.582, 9.327, 15.888], [8.325, 6.538, 18.824], [2.575, 0.314, 18.02], [6.313, 9.792, 20.181], [8.191, 8.419, 21.802], [0.983, 1.519, 18.896], [1.181, 5.698, 21.994], [9.932, 9.834, 22.287], [1.183, 8.42, 21.801], [1.291, 3.435, 19.553], [0.918, 9.485, 18.087], [9.936, 8.466, 23.764], [2.931, 8.468, 23.757], [8.181, 1.923, 23.379], [2.929, 3.22, 23.749], [5.645, 1.363, 15.928], [1.605, 5.994, 16.957], [9.93, 3.219, 23.754], [4.68, 0.45, 21.99], [8.114, 9.526, 18.164], [4.097, 9.3, 17.758], [2.045, 7.874, 16.084], [5.93, 7.273, 19.439], [7.826, 8.276, 19.654], [4.289, 7.757, 16.25], [4.683, 5.702, 21.986], [0.743, 5.218, 15.254], [6.429, 3.219, 23.745], [4.611, 9.049, 14.679], [2.929, 9.836, 22.283], [4.685, 2.852, 16.645], [2.936, 6.025, 23.802], [6.513, 4.43, 20.168], [8.183, 0.446, 21.995], [8.577, 2.176, 18.787], [9.815, 0.427, 16.558], [2.969, 4.357, 20.112], [2.931, 0.78, 23.805], [3.617, 6.038, 17.268], [1.179, 0.448, 21.996], [4.678, 3.176, 21.791], [6.431, 9.837, 22.282], [0.72, 6.755, 18.54], [6.433, 6.026, 23.802], [1.318, 4.072, 17.689], [8.187, 3.17, 21.793], [8.184, 5.699, 21.99], [9.616, 0.388, 18.542], [4.571, 8.689, 19.672], [4.68, 1.926, 23.375], [4.684, 7.172, 23.38], [9.932, 6.024, 23.806], [9.933, 4.586, 22.279], [9.606, 7.742, 15.982], [1.183, 7.171, 23.385], [2.123, 0.3, 16.08], [6.434, 8.468, 23.754], [2.82, 9.868, 20.059], [4.682, 8.424, 21.798], [6.429, 0.779, 23.803], [1.304, 8.223, 19.671], [8.639, 4.599, 17.231], [7.176, 10.012, 15.741], [9.884, 6.319, 13.925], [0.859, 6.773, 12.42], [4.16, 6.711, 14.468], [5.793, 1.97, 19.802], [5.724, 4.003, 17.821], [5.906, 5.005, 13.82], [7.482, 3.362, 11.877], [10.055, 4.361, 20.092], [2.365, 4.654, 13.483], [9.859, 9.414, 20.137], [8.758, 7.989, 12.909], [4.686, 5.442, 19.192], [10.111, 3.033, 16.25], [3.767, 0.748, 14.097], [3.137, 7.278, 19.746]]}, "structure_after_r2SCAN": {"cell_angstrom": [10.5, 10.5, 29.0], "elements": "O O O Si O O Si O O Si Si Si O O Si Si O Si O Si O Si Si Si O O Si O Si O O O Si Si O O Si O O Si O O Si O O O O O O O O O O Si O Si Si O O Si O O O O O O O O Si O O O O O O O Hf Hf Hf Hf Hf Hf O Hf O Hf O O O O Hf O Hf O O O Hf O O Hf O O O O O O Hf Hf O O O O Hf Hf O O O O O O O O O O Hf O O O O O Hf Hf Hf Hf O Hf O Hf O O O O O Hf O Sr Lu O O Sr O Sr O O Sr O O Lu Sr Sr O", "tags": "10010000100000111011110111110010001010000100001011110011000110000111010121122221211111121222112222112211111121212121211121222121221122221212122111111111111111111", "positions_angstrom": [[0.173, 9.389, 13.749], [1.394, 6.51, 7.448], [8.62, 4.161, 5.191], [1.205, 6.723, 10.852], [8.257, 10.079, 8.731], [5.277, 7.773, 5.663], [3.845, 8.242, 6.231], [9.301, 0.424, 6.629], [4.742, 8.549, 10.018], [4.896, 7.31, 8.941], [1.675, 0.043, 8.816], [8.517, 4.153, 8.319], [9.757, 8.275, 7.362], [2.667, 0.768, 7.78], [8.165, 9.89, 10.348], [6.691, 2.069, 11.156], [5.295, 1.835, 11.988], [6.628, 7.547, 6.517], [4.53, 5.864, 9.518], [3.335, 9.009, 10.738], [3.918, 2.201, 9.825], [7.288, 7.592, 12.016], [4.367, 3.67, 6.234], [4.409, 7.862, 13.255], [9.526, 9.841, 11.262], [4.272, 4.153, 11.571], [8.265, 4.674, 11.409], [2.351, 7.788, 10.491], [2.022, 5.938, 6.066], [6.277, 7.185, 8.084], [7.369, 8.492, 10.672], [3.202, 4.806, 6.099], [3.911, 0.792, 6.769], [8.727, 9.536, 7.28], [6.442, 2.612, 9.637], [3.847, 7.892, 7.835], [9.306, 9.564, 12.898], [3.892, 2.138, 5.811], [4.679, 3.568, 7.823], [0.535, 7.675, 8.169], [0.061, 2.708, 6.36], [9.569, 4.712, 12.292], [7.195, 4.681, 5.861], [7.486, 8.92, 6.449], [1.434, 8.998, 8.413], [0.747, 5.16, 5.349], [8.227, 10.461, 13.608], [3.81, 9.864, 5.988], [0.138, 6.992, 9.628], [7.371, 0.655, 10.95], [6.07, 7.921, 13.011], [2.66, 2.207, 12.301], [7.202, 4.192, 7.399], [10.064, 4.243, 6.01], [7.273, 5.977, 11.751], [3.77, 5.564, 10.903], [5.148, 2.332, 8.752], [7.341, 6.294, 5.8], [0.371, 0.977, 8.615], [3.903, 2.531, 11.403], [2.537, 10.347, 10.22], [2.702, 7.331, 5.476], [9.688, 4.899, 7.462], [8.979, 2.593, 8.436], [5.714, 4.137, 5.383], [2.155, 5.336, 10.724], [3.457, 1.708, 18.051], [8.398, 4.743, 9.799], [9.943, 1.676, 7.484], [4.229, 6.628, 11.989], [5.21, 1.019, 7.765], [3.662, 9.106, 12.334], [9.482, 0.517, 23.566], [7.839, 5.569, 14.629], [3.748, 3.483, 14.818], [0.732, 2.91, 21.55], [2.485, 4.328, 22.031], [0.732, 1.665, 23.138], [7.738, 6.91, 23.141], [7.863, 6.372, 16.444], [5.984, 4.329, 22.03], [7.828, 4.063, 18.848], [6.031, 7.184, 16.298], [0.335, 9.162, 15.752], [7.921, 6.319, 18.604], [2.235, 0.152, 17.892], [5.905, 9.557, 19.935], [7.744, 8.159, 21.558], [0.604, 1.303, 18.708], [0.734, 5.438, 21.75], [9.485, 9.574, 22.044], [0.736, 8.159, 21.558], [0.84, 3.229, 19.331], [0.575, 9.289, 17.894], [9.488, 8.206, 23.52], [2.484, 8.208, 23.514], [7.734, 1.663, 23.136], [2.482, 2.96, 23.506], [5.359, 1.22, 15.728], [1.331, 5.762, 16.787], [9.483, 2.959, 23.511], [4.233, 0.19, 21.747], [7.737, 9.299, 17.889], [3.765, 9.122, 17.558], [1.783, 7.664, 15.946], [5.51, 7.041, 19.189], [7.422, 8.077, 19.401], [3.998, 7.555, 16.115], [4.236, 5.442, 21.743], [0.514, 5.046, 15.072], [5.981, 2.959, 23.502], [4.45, 8.923, 14.629], [2.482, 9.576, 22.04], [4.392, 2.678, 16.477], [2.489, 5.765, 23.559], [6.084, 4.203, 19.948], [7.736, 0.186, 21.752], [8.171, 1.944, 18.554], [9.511, 0.245, 16.356], [2.519, 4.148, 19.875], [2.483, 0.52, 23.562], [3.347, 5.772, 17.058], [0.731, 0.188, 21.753], [4.231, 2.916, 21.547], [5.983, 9.577, 22.039], [0.304, 6.536, 18.285], [5.985, 5.766, 23.558], [0.932, 3.844, 17.462], [7.739, 2.91, 21.55], [7.736, 5.439, 21.747], [9.228, 0.19, 18.308], [4.166, 8.454, 19.449], [4.232, 1.665, 23.132], [4.237, 6.912, 23.137], [9.484, 5.764, 23.563], [9.485, 4.325, 22.035], [9.368, 7.596, 15.766], [0.735, 6.911, 23.142], [1.839, 0.147, 15.944], [5.986, 8.208, 23.511], [2.414, 9.634, 19.844], [4.235, 8.164, 21.555], [5.981, 0.519, 23.56], [0.887, 7.983, 19.432], [8.311, 4.405, 16.972], [6.852, 9.815, 15.461], [9.738, 6.262, 13.816], [0.781, 6.751, 12.373], [3.917, 6.611, 14.29], [5.484, 1.706, 19.611], [5.505, 3.803, 17.598], [5.684, 4.899, 13.767], [7.416, 3.328, 11.882], [9.593, 4.131, 19.841], [2.088, 4.471, 13.294], [9.415, 9.176, 19.886], [8.659, 7.971, 12.833], [4.301, 5.203, 19.012], [9.755, 2.861, 15.919], [3.453, 0.583, 14.014], [2.717, 7.054, 19.468]]}, "run_times": ["melt and quench of 2 cells with the learned potential PET-MAD, 64 runs (161 atoms): 2,335 to 5,266 s each on 4 vCPUs (AMD EPYC, Intel Xeon).", "r²SCAN relaxation, 128 runs (161 atoms): 110 to 1,275 s each on 16 vCPUs (AMD EPYC, Intel Xeon).", "HSE06 single point, 4 runs (161 atoms): 382 to 676 s each on 16 vCPUs (AMD EPYC)."]}